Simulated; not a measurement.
{"formula": "BiScBr6", "space_group": "C2", "property": "effective masses", "method": {"name": "r²SCAN+rVV10 without spin–orbit coupling or phonons, as the bare bands' conductivity masses, averaged over each edge's carriers at 300 K", "program": "The DFT code and BoltzTraP2 26.3.1"}, "notes": ["The layers lie in the ab plane.", "A carrier's mass is the harmonic mean over directions.", "The distance to the next band is the least at one k-point, among the states within 0.1 eV of the edge.", "Spin–orbit coupling on its heavy atoms can change the masses markedly.", "Coordinates of k are in the reciprocal axes of the conventional cell.", "The remaining notes are on the crystal's structure and ground state.", "Without spin–orbit coupling, the gap in r²SCAN+rVV10 of a compound of Pb, Bi or Po can be far wider than the real one, as it is in PbTe and Bi₂Te₃.", "With spin–orbit coupling a gap in r²SCAN+rVV10 is usually too narrow, so it needn't be nearer the real one than the gap without."], "caution": "Some of these results are doubtful; see the notes after them.", "values": {"electron_mass_mₑ": 13, "electron_masses_by_direction_mₑ": {"at 11° from [10−1]": 9.6, "at 13° from [101]": 12, "along b": 22}, "electron_mass_within_layers_mₑ": 14, "electron_density_of_states_mass_mₑ": 17, "effective_density_of_conduction_states_at_300_K_per_cm3": 1.8e+21, "conduction_bottom_at": "near k = (0.44, 0, −0.44)", "distance_to_the_next_conduction_band_eV": 0.0, "hole_mass_mₑ": 1.7, "hole_masses_by_direction_mₑ": {"at 7° from a": 1.1, "along b": 2.1, "at 7° from the normal to the ab plane": 2.5}, "hole_mass_within_layers_mₑ": 1.5, "hole_density_of_states_mass_mₑ": 4.4, "effective_density_of_valence_states_at_300_K_per_cm3": 2.3e+20, "valence_top_at": "near k = (0.18, 0.35, 0.18)", "distance_to_the_next_valence_band_eV": 0.19}, "structure": {"cell": {"a": 6.936, "b": 12.03, "c": 6.701, "beta": 110.01}, "sites": [["Bi", "2a", 0, 0, 0], ["Sc", "2a", 0, 0.3324, 0], ["Br", "4c", 0.2346, 0.1777, 0.2519], ["Br", "4c", 0.2309, 0.3322, 0.7559], ["Br", "4c", 0.2371, 0.4874, 0.2486]], "relaxed_in": "r²SCAN+rVV10", "starting_structure": "a guess, made by putting other elements into another crystal's structure, and relaxing or resizing it with learned potentials"}, "ground_state": {"method": "r²SCAN+rVV10", "program": "dft", "energy_above_hull_meV_per_atom": 3, "magnetic_order": "none"}, "notes_on_the_results": {"on_the_method": {"known_error": "We have no test on bands as narrow as its electrons', whose masses depend strongly on the functional, and whose real carriers often hop as small polarons."}}, "run_times": {"this_property": ["r²SCAN+rVV10 single point with band energies, 5 runs (8 atoms, 36 k-points): from 9 s (bands at 68 k-points) to 16 s (bands at 320 k-points) on 16 vCPUs (AMD EPYC), summing to 57 s.", "r²SCAN+rVV10 single point with band energies (8 atoms, 36 k-points, bands at 2 k-points): 9 s on 4 vCPUs (Intel Xeon).", "BoltzTraP2, band interpolation and Boltzmann transport (8 atoms, 7 bands, 570 irreducible k-points): 8 s on 4 vCPUs (Intel Xeon).", "Together these used 16 vCPU-minutes."]}}